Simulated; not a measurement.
{"formula": "Rh2CuZn", "space_group": "C2/m", "property": "relaxed structure and formation energy", "method": {"name": "r²SCAN", "program": "dft", "known_error": "On alloys and other crystals with few anions or none in our tests, it missed measured formation enthalpies by 0.05 eV per atom and volumes by 1.5% on average. Its competing phases and elements may have used any of our builds. Put on one zero, their energies agreed within 0.13 meV per atom in nine of ten, but about one magnetic run in fifty ended in another state."}, "notes": ["A learned potential took the relaxation's first steps, and DFT finished it. No distortion of lower symmetry was looked for, except any that an order of spins or orbitals brings, so the crystal may be unstable against one.", "The hull is built from a list of measured and predicted phases of these elements, in the same method. Most of those were relaxed by a learned potential and then loosely by DFT, which in a few left the potential's cell as it was.", "In our tests the cohesive energies of 22 transition metals missed by 0.4 eV per atom on average, and a compound carries its elements' errors in proportion.", "The states at the Fermi level are averaged over about 0.1 eV.", "The formation energy is relative to fcc Rh, fcc Cu and hcp Zn.", "Our list of phases has no other structure of this formula, so none was compared."], "structure": {"cell": {"a": 8.537, "b": 2.701, "c": 4.652, "beta": 100.8}, "sites": [["Rh", "4i", 0.2489, 0, 0.7519], ["Cu", "2a", 0, 0, 0], ["Zn", "2d", 0, 0.5, 0.5]], "relaxed_in": "r²SCAN", "before_relaxation": {"source": "a calculated one from the Alexandria database", "space_group": "C2/m", "cell": {"a": 8.646, "b": 2.736, "c": 4.715, "beta": 100.67}, "sites": [["Rh", "4i", 0.2491, 0, 0.7521], ["Cu", "2a", 0, 0, 0], ["Zn", "2d", 0, 0.5, 0.5]]}}, "values": {"formation_energy_eV_per_atom": -0.138, "energy_above_hull_meV_per_atom": 80, "cohesive_energy_eV_per_atom": 4.2, "band_gap_eV": 0.0, "states_at_fermi_level_per_eV_per_atom": 0.83, "unenhanced_sommerfeld_coefficient_mJ_per_K2_per_mol_of_atoms": 1.96, "density_g_per_cm3": 10.55, "volume_Å3_per_atom": 13.17, "magnetic_order": "none", "dimensions_of_bonding": 3, "is_polar": false, "nearest_neighbours_Å": {"Rh–Cu": 2.6, "Rh–Zn": 2.6}, "neighbours": {"Rh": "3 Cu (1 at 2.60 and 2 at 2.61 Å), 3 Zn (2 at 2.60 and 1 at 2.63 Å) and 6 Rh (2 at 2.67, 2 at 2.70 and 2 at 2.71 Å) [cuboctahedron]", "Cu": "6 Rh (2 at 2.60 and 4 at 2.61 Å), 4 Zn at 2.69 Å and 2 Cu at 2.70 Å [cuboctahedron]", "Zn": "6 Rh (4 at 2.60 and 2 at 2.63 Å), 4 Cu at 2.69 Å and 2 Zn at 2.70 Å [cuboctahedron]"}, "lowest_mixture_of_other_formulas": [{"formula": "RhZn", "space_group": "Pm-3m", "share_of_atoms": 0.5, "formation_energy_eV_per_atom": -0.436, "structure_is_from": "the Materials Project"}, {"formula": "Cu", "share_of_atoms": 0.25}, {"formula": "Rh", "share_of_atoms": 0.25}], "energy_above_that_mixture_meV_per_atom": 80}, "notes_on_the_results": {"notes": ["No lower state came from starting with parallel or opposed spins."]}, "run_times": {"relaxation_and_ground_state": ["The learned potential PET-MAD, first guess at the structure, which DFT may not use (4 atoms): 11 s on 4 vCPUs (AMD EPYC).", "r²SCAN single point, 10 runs: from 8 s (4 atoms, 192 k-points, spin-polarised) to 36 s (8 atoms, 324 k-points, spin-polarised, light settings) on 4 vCPUs, summing to 2.8 min.", "r²SCAN single point (8 atoms, 320 k-points, spin-polarised, light settings): 14 s on 16 vCPUs (AMD EPYC).", "r²SCAN relaxation, 2 runs (4 atoms): 11 s (784 k-points, 6 steps) and 22 s (3,960 k-points, 5 steps) on 16 vCPUs (AMD EPYC).", "r²SCAN single point with band energies (4 atoms, 972 k-points, bands at 1,059 k-points): 11 s on 16 vCPUs (AMD EPYC).", "Together these used 27 vCPU-minutes."]}}